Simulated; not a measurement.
{"formula": "Ba2AuP", "space_group": "R-3m", "property": "spin–orbit splittings at the band edges", "method": {"name": "r²SCAN with spin–orbit coupling", "program": "dft", "known_error": "In our tests on 11 semiconductors with no atom heavier than tellurium, r²SCAN's split-off energies were typically 5% under the measured ones (in Carrier and Wei, arXiv:cond-mat/0403409), while its gaps are usually too narrow, and its spin splittings have had only one test against measurement (Sakano et al., arXiv:1205.3005)."}, "notes": ["The bands, and so the gap, were made self-consistent with spin–orbit coupling, with no atom moved.", "The crystal has an inversion, which with time reversal keeps every level twofold, so no band's spins are split.", "Coordinates of k are in the reciprocal axes of the conventional cell."], "caution": "The crystal's structure or ground state is in some doubt; see the notes after the results.", "values": {"r²SCAN_gap_without_the_coupling_eV": 0.84, "r²SCAN_gap_with_the_coupling_eV": 0.75, "valence_top_at": "zone-boundary point k = (0.5, 0, 0.5)", "conduction_bottom_at": "zone-boundary point k = (0.5, 0, 0.5)", "valence_spin_splitting_meV": 0, "valence_spin_splitting_coefficient_α_eV_Å": 0, "conduction_spin_splitting_meV": 0, "conduction_spin_splitting_coefficient_α_eV_Å": 0}, "structure": {"cell": {"a": 4.684, "c": 22.633}, "sites": [["Ba", "6c", 0, 0, 0.2408], ["Au", "3a", 0, 0, 0], ["P", "3b", 0, 0, 0.5]], "relaxed_in": "r²SCAN+rVV10", "starting_structure": "a calculated one from the Alexandria database"}, "ground_state": {"method": "r²SCAN+rVV10", "program": "dft", "energy_above_hull_meV_per_atom": 82, "magnetic_order": "none"}, "notes_on_the_results": {"notes": ["Without the coupling, neither edge is a threefold level that lies clear of the other bands, so no split-off energy is given.", "The remaining notes are on the crystal's structure and ground state.", "Another structure of this formula, one built by analogy with a form of Ba₂AuAs, in space group Fm-3m, lies 50 meV per atom below the crystal.", "At its size, the gap in r²SCAN+rVV10 is typically 20 to 40% too narrow, by our tests, and can be under half the real one."]}, "run_times": {"this_property": ["r²SCAN single point, 2 runs (4 atoms): 8 s (64 k-points) and 13 s (256 k-points) on 4 vCPUs (Intel Xeon).", "r²SCAN single point with band energies, 2 runs (4 atoms, 196 k-points): 11 s (bands at 13 k-points) and 20 s (bands at 98 k-points) on 4 vCPUs (Intel Xeon).", "r²SCAN+SOC single point with band energies (4 atoms, 108 k-points, with a search for the band edges over many further k-points): 5 s on 16 vCPUs (AMD EPYC).", "Together these used 4.8 vCPU-minutes."]}}